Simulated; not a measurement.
{"formula": "CoSi2", "space_group": "Fm-3m", "property": "sound speeds, the Debye temperature, and rough estimates of the thermal conductivity", "method": {"name": "Christoffel's equation for sound, starting from the crystal as relaxed in BLYP", "program": "dft", "run_in": "BLYP", "by_quantity": ["Debye temperature, longitudinal speed of sound, transverse speed of sound: BLYP, from the elastic constants"], "in_general": "The elastic constants, from strained cells in the ground state's own method, give the speeds and the Debye temperature. Cahill's model gives the conductivity of a glass, and Slack's formula a rough one for the crystal, with no scattering calculated and the anharmonicity guessed from Poisson's ratio. In our test on 51 measured crystals, with r²SCAN's elastic constants, Slack's was typically off by a factor of 2.6, either way. The ground state's own program gives the stresses. Our own scripts fit the elastic constants to them, and apply the published formulas."}, "values": {"longitudinal_sound_speed_of_a_polycrystal_in_km/s": 6.87, "shear_sound_speed_of_a_polycrystal_in_km/s": 3.46, "Debye_mean_of_the_sound_speeds_in_km/s": 3.84, "highest_sound_speed_in_any_direction_in_km/s": 7.26, "lowest_sound_speed_in_any_direction_in_km/s": 2.77, "acoustic_impedance_of_a_polycrystal_in_MRayl": 32.7, "Debye_temperature_from_the_elastic_constants_in_K": 482, "least_lattice_thermal_conductivity_at_300_K_by_Cahill's_model_in_W/(m_K)": 1.12, "lattice_thermal_conductivity_at_300_K_by_Slack's_formula_in_W/(m_K)": null}, "structure": {"cell": {"a": 5.435}, "sites": [["Co", "4a", 0, 0, 0], ["Si", "8c", 0.25, 0.25, 0.25]], "relaxed_in": "BLYP", "starting_structure": "a measured one from the Crystallography Open Database"}, "notes_on_the_results": {"notes": ["Sound, from the elastic constants by the DFT code's BLYP: in a polycrystal 6.87 km/s lengthwise and 3.46 in shear, from a bulk modulus of 149 GPa, a shear modulus of 56.9 GPa and a density of 4.76 g/cm³. Its acoustic impedance is 32.7 MRayl.", "The three waves' speeds in km/s are 6.44, 4.01 and 4.01 along a. Over all directions they range from 2.77 to 7.26.", "Debye temperature: 482 K, from a mean speed of 3.84 km/s, which is over the single crystal's directions and weights the slowest waves most.", "Cahill's model gives 1.12 W/(m K) at 300 K for the conductivity that its lattice would have as a glass, which is roughly the least that it could have.", "In BLYP it is a metal, whose electrons carry and scatter heat, so Slack's estimate is left out."]}, "run_times": {"this_calculation": ["BLYP relaxation in a fixed cell for the elastic constants, 2 runs (3 atoms, 19×19×19 k-mesh, 4 steps): 23 to 33 s each on 16 vCPUs (Intel Xeon)."]}}